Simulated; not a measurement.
{"formula": "Ti6MnSe2", "space_group": "P-62m", "property": "electric field gradients and quadrupole couplings", "method": {"name": "r²SCAN", "program": "dft", "known_error": "In our tests on 74 crystals, none a known magnet or with a U, 83 quadrupole couplings lay typically 10% from the measured ones, but small ones can be far off, and in four salts with nearly degenerate d orbitals Fe's Mössbauer splittings were mostly 1.6 to 3 times too large."}, "notes": ["The gradients are for atoms at rest. Vzz is the tensor's principal value of largest size. A coupling is the size of eQVzz/h, for the isotope's tabulated quadrupole moment Q (Stone, IAEA, INDC(NDS)-0833, 2021). A site's number counts its element's sites in the structure's order.", "The gradients are those of the magnetic state, whose order, uneven filling of the orbitals or slight distortion can give a site a gradient or an asymmetry that the structure's symmetry forbids. Where it makes a site's atoms differ, the largest is given. An NQR line leaves out the hyperfine field of that order, which would split it.", "The remaining notes are on the crystal's structure and ground state.", "r²SCAN can give a metal moments that are too large, or that the real one lacks, and can choose the wrong order."], "caution": "Some of these results are doubtful; see the notes after them.", "structure": {"cell": {"a": 6.926, "c": 3.401}, "sites": [["Ti", "3f", 0.4147, 0, 0], ["Ti", "3g", 0.7521, 0, 0.5], ["Mn", "1a", 0, 0, 0], ["Se", "2d", "1/3", "2/3", 0.5]], "relaxed_in": "r²SCAN", "starting_structure": "a calculated one from the Open Quantum Materials Database"}, "values": {"sites": {"Ti1": {"Vzz_1e21_V_per_m2": -5.75, "asymmetry": 0.46, "isotope": "49Ti", "quadrupole_coupling_size_MHz": 34.3, "highest_NQR_line_MHz": 7.2}, "Ti2": {"Vzz_1e21_V_per_m2": -1.69, "asymmetry": 0.95, "isotope": "49Ti", "quadrupole_coupling_size_MHz": 10.1, "highest_NQR_line_MHz": 1.96}, "Mn": {"Vzz_1e21_V_per_m2": 1.96, "asymmetry": 0.0, "Vzz_axis": "along c", "isotope": "55Mn", "quadrupole_coupling_size_MHz": 15.7, "highest_NQR_line_MHz": 4.7}, "Se": {"Vzz_1e21_V_per_m2": -4.17, "asymmetry": 0.0}}}, "ground_state": {"method": "r²SCAN", "program": "dft", "energy_above_hull_meV_per_atom": 33, "magnetic_order": "ferromagnetic"}, "notes_on_the_results": {"notes": ["By Löwdin's projections, Mn's d orbitals hold 5.93 electrons, and dxy + dx²−y² − (dxz + dyz)/2 − dz² is −0.12, with z along the axis of Vzz. These counts move charge from anions to cations, so they compare only between sites with like neighbours, and to about 0.03 electron. A positive imbalance makes Vzz more positive, but uneven p orbitals, which aren't counted, often outweigh it.", "At Ti1, Ti2 and Se, a coarser mesh of k-points may change the gradient by up to a quarter, or by 0.04 × 10²¹ V/m² where it is small.", "Where the asymmetry is near 1, Vzz's sign and axis say little."]}, "run_times": {"this_property": ["r²SCAN single point with electric field gradients, 2 runs (9 atoms, spin-polarised): 60 s (1,539 k-points) and 2.3 min (3,456 k-points) on 16 vCPUs (AMD EPYC).", "r²SCAN single point (9 atoms, 960 k-points, spin-polarised): 3.4 min on 4 vCPUs (AMD EPYC).", "Together these used 66 vCPU-minutes."]}}